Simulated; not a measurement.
{"material": "amorphous SiO₂/largely crystalline HfO₂ with an oxide layer of 50% Sn and 50% Zr", "family": "dipole layers between amorphous silica and largely crystalline hafnia", "design": {"dopant": "Zr", "codopant": "Sn", "share": 50}, "added_cations_1e14_per_cm2": {"Sn": 3.63, "Zr": 3.63}, "method": "Learned potentials made this structure. NEP89 quenched the two films, and PET-MAD relaxed them, and then, with every mass set to 25 u, melted the middle of the stack at 5000 K, held it at 3200 K for 4.5 ps, cooled it to 1400 K in 9 ps and then to 100 K, and relaxed it. r²SCAN at 500 eV (PAW, Γ point, dipole correction) then relaxed it for up to 12 steps, towards 0.12 eV/Å. Atoms tagged 0 stayed where the potentials put them, and those tagged 2 moved as one body. The undoped stacks' and crystalline oxides' values were calculated beforehand in the DFT code, with the same PAW files. A threshold shift is the vacuum step of a blank, which is the same stack with a layer of HfO₂, less this stack's.", "check_against_measurements": "This method missed its check: for six elements, differences between mean shifts were 0.32 V off, where 0.25 was allowed and predicting no change gives 0.44. That supports a large change's direction, and not its size. The other quantities are unchecked. No measured shift was compared for Sn. No measured shift was compared for Zr.", "limits": "There is no silicon channel, gate metal or fixed charge, and the layer was put at the interface by hand. The potentials have no explicit long-range electrostatics. PET-MAD's energies favour large dipoles more than r²SCAN's do, so it probably exaggerates differences between layers. The slab's free faces can set its gap. The melt's height is fixed by an assumed volume for each oxide, which the added thickness mostly repeats.", "note": "This is one small glass. Its step scatters from glass to glass by 0.6 to 1.2 V, depending on the layer, so only the mean of many is a prediction. A state's shares are as the DFT code divides it among the atoms, and another division would give other shares.", "zero_of_the_shifts": "The blank only adds HfO₂ to HfO₂, which should shift nothing, yet its vacuum step lies 0.26 ± 0.05 V from that of the stack with no layer, for an unknown cause. So the zero of these shifts is unsure by about that much, and those from the blank were mostly more negative than the measured ones. This layer's mean shift is negative from the blank and positive from the stack with no layer, so the calculation doesn't show which way it moves a threshold.", "threshold_shift_of_all_cells_V": {"mean": -0.092, "standard_error": 0.066, "cells": 121, "mean_from_the_stack_with_no_layer": 0.193}, "r2SCAN": {"vacuum_step_hafnia_less_silica_eV": -0.861, "slab_gap_eV": 3.005, "highest_filled_state_shares": {"Si": 0.0, "O": 0.94, "Hf": 0.06, "Zr": 0.0, "Sn": 0.0}, "lowest_empty_state_shares": {"Si": 0.03, "O": 0.57, "Hf": 0.03, "Zr": 0.07, "Sn": 0.3}, "threshold_shift_V": -1.281, "largest_force_left_eV_per_angstrom": 0.079, "dopants": {"Sn": {"effective_coordination_number": 4.66, "oxygen_bond_angstrom": 2.008, "share_of_its_oxygens_on_Si": 0.33, "share_of_its_oxygens_on_Hf": 0.44}, "Zr": {"effective_coordination_number": 4.66, "oxygen_bond_angstrom": 2.034, "share_of_its_oxygens_on_Si": 0.37, "share_of_its_oxygens_on_Hf": 0.37}}, "Si_O_Si_bridges": 41, "oxygens_on_one_Si": 14, "O_O_bonds": 0}, "structure_from_the_learned_potentials": {"cell_angstrom": [10.5, 10.5, 29.0], "elements": "Si Si O O O Si O Si Si O O Si O O Si O O O O O O Si O O Si Si Si Si O O O Si O O O O Si O Si O O O O O Si O O O Si O O Si O Si O O Si O O O Si O Si O O O O O Si O Si O Hf O Hf O O O O O O O O O Hf Hf Hf Hf O O O O O O O Hf Hf Hf O O O O O Hf Hf O O O O Hf O Hf O O O Hf O Hf Hf O Hf O O Hf O O O O Hf Hf Hf O Hf O O O O O Hf O Hf O O O O Zr Zr O O O O Sn O Zr O O O O O O O O O Zr Sn O Sn Sn", "tags": "110100111011100001001011010000100110001000000011011111000101111100111011111111111121212121222112112221222221222212122122121212212121112121111222111111111111111111111111", "positions_angstrom": [[10.272, 8.308, 11.942], [5.728, 7.504, 9.332], [6.332, 1.3, 5.037], [0.157, 6.887, 11.229], [5.314, 8.679, 8.244], [4.929, 1.329, 5.89], [0.486, 2.252, 18.214], [7.333, 3.517, 10.191], [0.981, 0.492, 12.21], [9.841, 3.925, 6.764], [7.168, 4.601, 11.411], [5.207, 0.165, 11.091], [2.075, 6.08, 12.68], [1.359, 10.039, 5.283], [8.41, 9.022, 7.231], [3.289, 8.158, 5.464], [5.456, 6.79, 6.26], [8.282, 2.381, 10.901], [3.045, 9.826, 7.476], [9.927, 9.384, 6.802], [4.524, 6.572, 9.855], [8.284, 3.799, 7.225], [3.0, 2.979, 10.223], [2.887, 9.682, 16.754], [10.483, 0.13, 5.929], [1.34, 2.929, 10.256], [7.74, 1.018, 5.811], [6.879, 6.454, 6.955], [4.402, 2.863, 5.971], [0.426, 1.409, 6.799], [0.786, 4.155, 11.228], [3.821, 6.833, 6.243], [3.861, 0.31, 5.2], [5.931, 6.59, 12.507], [9.954, 8.205, 13.521], [8.003, 7.577, 6.626], [0.567, 2.962, 7.19], [3.082, 6.84, 7.721], [2.698, 6.04, 14.178], [7.867, 2.301, 6.798], [8.279, 9.181, 8.823], [9.19, 0.723, 5.057], [6.716, 6.516, 8.574], [3.444, 5.372, 5.616], [4.472, 10.071, 8.25], [1.948, 3.514, 6.616], [8.986, 4.014, 13.701], [4.621, 4.242, 11.902], [2.856, 9.693, 5.846], [10.018, 0.795, 13.006], [4.271, 0.032, 9.766], [3.422, 5.829, 8.92], [5.97, 7.846, 16.003], [7.179, 8.64, 16.811], [8.104, 3.951, 8.817], [0.556, 2.949, 8.808], [3.469, 4.04, 6.566], [0.932, 9.445, 11.708], [7.447, 10.14, 6.593], [5.784, 3.078, 9.842], [5.966, 5.016, 12.455], [1.955, 1.778, 15.957], [1.296, 5.718, 11.293], [8.945, 8.998, 11.291], [3.98, 4.497, 8.071], [5.157, 0.792, 7.424], [2.16, 5.729, 9.909], [4.818, 1.616, 11.712], [4.503, 2.978, 10.878], [7.414, 4.981, 6.53], [7.703, 9.268, 10.324], [0.943, 1.534, 10.973], [7.625, 6.655, 19.729], [5.742, 0.069, 19.724], [7.464, 1.017, 19.948], [0.508, 10.15, 18.308], [2.478, 0.088, 19.819], [6.803, 10.246, 16.787], [7.444, 7.898, 18.201], [9.176, 0.089, 20.028], [6.411, 3.508, 16.333], [9.379, 2.624, 20.252], [2.345, 9.574, 23.955], [5.874, 7.768, 20.386], [2.343, 2.89, 22.429], [2.383, 3.749, 18.538], [5.842, 8.139, 22.435], [2.169, 9.017, 18.579], [4.093, 6.736, 21.949], [7.632, 4.944, 18.2], [9.345, 9.57, 23.959], [7.593, 9.258, 22.142], [2.342, 1.514, 23.902], [1.944, 6.971, 15.353], [0.779, 7.538, 17.977], [4.095, 0.225, 23.526], [4.198, 6.713, 19.861], [0.396, 1.06, 19.894], [2.344, 6.765, 23.904], [0.594, 9.258, 22.139], [0.596, 6.737, 21.948], [9.398, 7.714, 20.28], [0.593, 4.008, 22.136], [5.843, 2.891, 22.429], [7.594, 0.224, 23.528], [2.341, 4.323, 23.956], [7.592, 6.738, 21.948], [0.6, 4.794, 18.307], [4.092, 1.487, 21.945], [7.594, 5.474, 23.528], [0.596, 1.486, 21.943], [9.344, 2.89, 22.429], [5.634, 5.357, 19.635], [5.845, 4.319, 23.958], [5.877, 2.664, 20.292], [4.093, 5.474, 23.53], [7.595, 1.486, 21.945], [7.381, 1.6, 16.247], [0.594, 5.474, 23.527], [9.344, 6.761, 23.902], [0.478, 6.434, 19.764], [4.094, 4.008, 22.141], [2.263, 7.847, 20.278], [9.344, 8.14, 22.433], [3.82, 7.714, 18.126], [4.097, 9.26, 22.138], [9.344, 1.51, 23.898], [4.127, 6.813, 14.369], [2.345, 8.141, 22.432], [4.167, 1.224, 19.911], [0.594, 0.225, 23.525], [4.142, 4.611, 17.232], [3.916, 8.003, 16.109], [8.955, 3.248, 16.464], [5.843, 9.568, 23.963], [6.171, 4.512, 14.031], [9.344, 4.321, 23.956], [2.283, 2.666, 20.248], [5.87, 3.783, 18.446], [7.47, 2.179, 18.282], [9.339, 3.789, 18.556], [5.845, 1.508, 23.896], [7.594, 4.008, 22.139], [5.841, 6.76, 23.904], [2.938, 4.493, 14.564], [3.214, 0.613, 14.924], [8.194, 4.671, 15.394], [8.618, 8.54, 15.993], [9.305, 5.298, 19.972], [9.517, 6.016, 15.8], [4.125, 2.439, 18.351], [8.663, 2.331, 12.811], [2.642, 5.331, 19.679], [5.56, 8.293, 13.447], [6.808, 0.092, 10.677], [0.489, 9.559, 15.461], [9.168, 0.741, 16.01], [4.288, 9.399, 14.702], [2.202, 0.735, 13.206], [4.798, 9.501, 12.09], [7.603, 1.368, 14.169], [4.668, 1.913, 15.083], [6.588, 8.113, 10.53], [8.954, 9.856, 14.376], [0.077, 7.647, 16.041], [7.273, 9.149, 13.689], [4.638, 3.872, 15.373], [0.491, 0.766, 16.693]]}, "structure_after_r2SCAN": {"cell_angstrom": [10.5, 10.5, 29.0], "elements": "Si Si O O O Si O Si Si O O Si O O Si O O O O O O Si O O Si Si Si Si O O O Si O O O O Si O Si O O O O O Si O O O Si O O Si O Si O O Si O O O Si O Si O O O O O Si O Si O Hf O Hf O O O O O O O O O Hf Hf Hf Hf O O O O O O O Hf Hf Hf O O O O O Hf Hf O O O O Hf O Hf O O O Hf O Hf Hf O Hf O O Hf O O O O Hf Hf Hf O Hf O O O O O Hf O Hf O O O O Zr Zr O O O O Sn O Zr O O O O O O O O O Zr Sn O Sn Sn", "tags": "110100111011100001001011010000100110001000000011011111000101111100111011111111111121212121222112112221222221222212122122121212212121112121111222111111111111111111111111", "positions_angstrom": [[10.254, 8.14, 11.851], [5.71, 7.493, 9.327], [6.332, 1.3, 5.037], [0.087, 6.742, 11.079], [5.314, 8.679, 8.244], [4.929, 1.329, 5.89], [0.226, 1.908, 18.051], [7.318, 3.396, 10.128], [0.943, 0.331, 12.127], [9.841, 3.925, 6.764], [7.132, 4.435, 11.372], [5.195, 0.103, 11.109], [1.984, 5.967, 12.582], [1.359, 10.039, 5.283], [8.41, 9.022, 7.231], [3.289, 8.158, 5.464], [5.456, 6.79, 6.26], [8.302, 2.259, 10.777], [3.045, 9.826, 7.476], [9.927, 9.384, 6.802], [4.498, 6.573, 9.846], [8.284, 3.799, 7.225], [2.988, 2.823, 10.135], [2.785, 9.4, 16.661], [10.483, 0.13, 5.929], [1.341, 2.798, 10.227], [7.74, 1.018, 5.811], [6.879, 6.454, 6.955], [4.402, 2.863, 5.971], [0.426, 1.409, 6.799], [0.784, 4.012, 11.2], [3.821, 6.833, 6.243], [3.861, 0.31, 5.2], [5.907, 6.44, 12.408], [9.921, 7.95, 13.417], [8.003, 7.577, 6.626], [0.567, 2.962, 7.19], [3.082, 6.84, 7.721], [2.595, 5.767, 14.062], [7.867, 2.301, 6.798], [8.279, 9.181, 8.823], [9.19, 0.723, 5.057], [6.716, 6.516, 8.574], [3.444, 5.372, 5.616], [4.472, 10.071, 8.25], [1.948, 3.514, 6.616], [8.892, 3.785, 13.605], [4.552, 4.181, 11.737], [2.856, 9.693, 5.846], [9.975, 0.623, 12.901], [4.275, 0.029, 9.762], [3.414, 5.816, 8.91], [5.837, 7.616, 15.743], [7.044, 8.362, 16.605], [8.104, 3.951, 8.817], [0.556, 2.949, 8.808], [3.469, 4.04, 6.566], [0.918, 9.275, 11.638], [7.447, 10.14, 6.593], [5.779, 2.943, 9.752], [5.903, 4.87, 12.361], [1.841, 1.515, 15.929], [1.233, 5.583, 11.2], [8.931, 8.925, 11.289], [3.98, 4.497, 8.071], [5.157, 0.792, 7.424], [2.14, 5.624, 9.854], [4.83, 1.571, 11.708], [4.487, 2.865, 10.78], [7.414, 4.981, 6.53], [7.691, 9.226, 10.326], [0.937, 1.38, 10.894], [7.378, 6.303, 19.512], [5.506, -0.282, 19.508], [7.228, 0.658, 19.742], [0.321, 9.809, 18.115], [2.26, -0.294, 19.667], [6.646, 9.959, 16.606], [7.233, 7.554, 17.968], [8.926, -0.294, 19.796], [6.244, 3.219, 16.15], [9.12, 2.232, 20.068], [2.094, 9.171, 23.756], [5.638, 7.394, 20.177], [2.092, 2.487, 22.23], [2.137, 3.366, 18.332], [5.592, 7.736, 22.236], [1.967, 8.662, 18.412], [3.842, 6.333, 21.75], [7.413, 4.636, 17.986], [9.094, 9.167, 23.761], [7.342, 8.855, 21.943], [2.092, 1.111, 23.703], [1.826, 6.681, 15.234], [0.572, 7.209, 17.776], [3.844, -0.178, 23.328], [3.966, 6.324, 19.678], [0.141, 0.676, 19.715], [2.093, 6.361, 23.706], [0.342, 8.854, 21.94], [0.345, 6.334, 21.749], [9.156, 7.345, 20.06], [0.342, 3.604, 21.938], [5.592, 2.488, 22.23], [7.344, -0.18, 23.329], [2.09, 3.92, 23.757], [7.341, 6.335, 21.75], [0.358, 4.446, 18.147], [3.841, 1.084, 21.746], [7.343, 5.071, 23.329], [0.345, 1.083, 21.745], [9.093, 2.487, 22.23], [5.417, 4.989, 19.443], [5.594, 3.916, 23.759], [5.638, 2.293, 20.091], [3.842, 5.071, 23.331], [7.344, 1.083, 21.746], [7.206, 1.319, 16.055], [0.343, 5.07, 23.328], [9.093, 6.358, 23.703], [0.223, 6.082, 19.564], [3.843, 3.605, 21.942], [2.016, 7.449, 20.082], [9.093, 7.737, 22.234], [3.621, 7.354, 17.954], [3.846, 8.857, 21.939], [9.093, 1.107, 23.699], [4.048, 6.47, 14.273], [2.094, 7.737, 22.233], [3.936, 0.865, 19.71], [0.344, -0.178, 23.326], [3.964, 4.273, 17.027], [3.767, 7.691, 15.975], [8.771, 2.937, 16.296], [5.592, 9.165, 23.764], [6.055, 4.299, 13.909], [9.093, 3.918, 23.757], [2.036, 2.286, 20.037], [5.641, 3.434, 18.252], [7.25, 1.862, 18.087], [9.098, 3.44, 18.398], [5.594, 1.105, 23.698], [7.343, 3.605, 21.94], [5.59, 6.356, 23.705], [2.796, 4.189, 14.352], [3.091, 0.336, 14.882], [8.027, 4.41, 15.28], [8.499, 8.292, 15.816], [9.053, 4.928, 19.802], [9.361, 5.76, 15.631], [3.906, 2.096, 18.153], [8.596, 2.127, 12.694], [2.456, 4.932, 19.447], [5.452, 8.098, 13.371], [6.805, 0.041, 10.713], [0.382, 9.31, 15.303], [9.004, 0.448, 15.852], [4.022, 9.073, 14.533], [2.139, 0.574, 13.147], [4.753, 9.412, 12.048], [7.499, 1.115, 13.969], [4.58, 1.607, 14.959], [6.579, 8.072, 10.529], [8.866, 9.628, 14.199], [-0.075, 7.383, 15.836], [7.172, 8.935, 13.578], [4.49, 3.584, 15.184], [0.324, 0.481, 16.541]]}, "run_times": ["melt and quench of 2 cells with the learned potential PET-MAD, 64 runs (168 atoms): 2,034 to 7,077 s each on 4 vCPUs (AMD EPYC, Intel Xeon).", "r²SCAN relaxation, 127 runs (168 atoms): 129 to 1,223 s each on 16 vCPUs (AMD EPYC, Intel Xeon).", "HSE06 single point, 4 runs (168 atoms): 592 to 696 s each on 16 vCPUs (AMD EPYC, Intel Xeon)."]}